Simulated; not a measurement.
{"formula": "Rh2(SeO3)3", "space_group": "P6_3/m", "property": "effective masses", "method": {"name": "r²SCAN without spin–orbit coupling or phonons, as the bare bands' conductivity masses, averaged over each edge's carriers at 300 K", "program": "The DFT code and BoltzTraP2 26.3.1"}, "notes": ["A carrier's mass is the harmonic mean over directions.", "The distance to the next band is the least at one k-point, among the states within 0.1 eV of the edge.", "Coordinates of k are in the reciprocal axes of the conventional cell.", "The remaining notes are on the crystal's structure and ground state.", "In our tests on compounds of Rh, Ir, Pd, Pt or Au with oxygen or a halogen, the gap in r²SCAN was typically 30 to 50% narrower than HSE06's, which may itself be too wide."], "caution": "Some of these results are doubtful; see the notes after them.", "structure": {"cell": {"a": 7.854, "c": 7.482}, "sites": [["Rh", "4f", "1/3", "2/3", 0.0632], ["Se", "6h", 0.3135, 0.0411, 0.25], ["O", "6h", 0.11, 0.5366, 0.25], ["O", "12i", 0.1823, 0.7701, 0.569]], "relaxed_in": "r²SCAN", "starting_structure": "a calculated one from the Open Quantum Materials Database"}, "values": {"electron_mass_mₑ": 3.7, "electron_masses_by_direction_mₑ": {"in the ab plane": 3.2, "along c": 5.2}, "electron_density_of_states_mass_mₑ": 5.3, "effective_density_of_conduction_states_at_300_K_per_cm3": 3e+20, "conduction_bottom_at": "K", "distance_to_the_next_conduction_band_eV": 0.04, "hole_mass_mₑ": 4.1, "hole_masses_by_direction_mₑ": {"in the ab plane": 37, "along c": 1.5}, "hole_density_of_states_mass_mₑ": 14, "effective_density_of_valence_states_at_300_K_per_cm3": 1.3e+21, "valence_top_at": "near k = (0.2, 0.25, 0)", "distance_to_the_next_valence_band_eV": 0.0}, "ground_state": {"method": "r²SCAN", "program": "dft", "energy_above_hull_meV_per_atom": 13, "magnetic_order": "none"}, "notes_on_the_results": {"notes": ["The valence band comes within 0.02 eV of its top at K too.", "The gap of these bands, 1.89 eV, is well under HSE06's with spin–orbit coupling, 3.37, but HSE06 can overstate the gaps of such compounds, so either may be the nearer."], "on_the_method": {"known_error": "We have no test on bands as narrow as its electrons' and holes', whose masses depend strongly on the functional, and whose real carriers often hop as small polarons."}}, "run_times": {"this_property": ["r²SCAN single point with band energies, 5 runs (28 atoms, 3×3×3 k-mesh): from 9 s (bands at 24 k-points) to 45 s (bands at 320 k-points) on 16 vCPUs (AMD EPYC), summing to 2.7 min.", "r²SCAN single point with band energies (28 atoms, 3×3×3 k-mesh, bands at 1 k-point): 14 s on 4 vCPUs (AMD EPYC).", "BoltzTraP2, band interpolation and Boltzmann transport (28 atoms, 14 bands, 334 irreducible k-points): 5 s on 4 vCPUs (Intel Xeon).", "Together these used 45 vCPU-minutes."]}}